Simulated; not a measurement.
{"formula": "SiC", "space_group": "R3m", "property": "point defect", "of": {"defect": "interstitial H"}, "method": {"name": "HSE06 supercell at one k-point, with the atoms held where r²SCAN left them after a search in PBEsol, and corrected for its size", "program": "VASP 6.6.1, with our DFT code for the band gap and the permittivities, and pydefect 0.10.1 for the correction", "known_error": "Hydrogen's levels were 0.09 eV from measured ones on average in eight semiconductors."}, "notes": ["Charges from +1 to −1 were calculated, in a supercell of 162 atoms whose images lie 9.2 Å apart. There, at one mean-value k-point, away from Γ, VASP relaxed twelve defect structures with PBEsol, and then, with r²SCAN, the best at each charge that the defect held. A relaxation stops, often at its first step in the second functional, once it is predicted to gain under 4 meV more in the first or 8 meV in the second, and that gain is counted. One that runs out of steps may have up to 50 meV left. The size correction (after Kumagai and Oba) uses a static permittivity of 9.8 to 10.3 by axis.", "Only its likeliest places were calculated, so a lower one may have been missed. Only the nearest neighbours are listed, so longer bonds may be left out.", "The remaining notes are on the crystal's structure and ground state.", "The gap in r²SCAN is typically 20 to 30% too narrow, by our tests."], "caution": "Some of these results are doubtful; see the notes after them.", "values": {"host_band_gap_eV": 2.92, "stable_charges": [1, -1], "transition_levels": [{"charges": "+1/-1", "above_valence_band_eV": 1.83, "below_conduction_band_eV": 1.09}]}, "structure": {"cell": {"a": 3.078, "c": 68.004}, "sites": [["Si", "3a", 0, 0, 0], ["Si", "3a", 0, 0, 0.0741], ["Si", "3a", 0, 0, 0.1482], ["Si", "3a", 0, 0, 0.2223], ["Si", "3a", 0, 0, 0.2963], ["Si", "3a", 0, 0, 0.4445], ["Si", "3a", 0, 0, 0.5926], ["Si", "3a", 0, 0, 0.7037], ["Si", "3a", 0, 0, 0.8519], ["C", "3a", 0, 0, 0.0278], ["C", "3a", 0, 0, 0.1019], ["C", "3a", 0, 0, 0.1759], ["C", "3a", 0, 0, 0.25], ["C", "3a", 0, 0, 0.3241], ["C", "3a", 0, 0, 0.4723], ["C", "3a", 0, 0, 0.6205], ["C", "3a", 0, 0, 0.7316], ["C", "3a", 0, 0, 0.8797]], "relaxed_in": "r²SCAN", "starting_structure": "a measured one from the Crystallography Open Database"}, "ground_state": {"method": "r²SCAN", "program": "our DFT code", "energy_above_hull_meV_per_atom": 0, "magnetic_order": "none"}, "notes_on_the_results": {"notes": ["VASP then ran HSE06 on three of the defect's structures and on the perfect cell, with the atoms held. Those are the states that were stable in r²SCAN or might become so, and the hybrid hasn't tested any other charge. The valence-band top is the perfect cell's highest level, moved by r²SCAN's step from its k-point to the true top, and the gap of 2.9 eV is HSE06's by our DFT code.", "As the Fermi level rises through the gap, the defect's charge goes from +1 to −1. (+1/−1) lies 1.83 eV above the valence-band top and 1.09 eV below the conduction-band bottom. It takes more than one electron at once (negative U), and there the charge 0 lies 0.66 eV higher.", "Counting from the valence-band top, the study from r²SCAN's energies, in the same gap, has (+1/−1) at 1.83 eV.", "At a charge of +1, it has 1 C at 1.11 Å. At a charge of −1, it has 4 Si at 1.78 to 1.83 Å.", "HSE06 often makes so wide a gap too narrow, by a few tenths of an eV or, in the widest, by over 2 eV, so levels may lie further from one edge or both than is given, and one just inside the true gap may be missed."]}, "run_times": {"this_property": ["Our DFT code, r²SCAN single point (18 atoms, 64 k-points): 4 s on 4 vCPUs (Intel Xeon 6975P-C).", "Our DFT code, HSE06 single point with band energies (18 atoms, 64 k-points, bands at 2 k-points): 58 s on 16 vCPUs (Intel Xeon).", "Our DFT code, r²SCAN single point with band energies (18 atoms, 100 k-points, bands at 4 k-points): 8 s on 4 vCPUs (AMD EPYC).", "Our DFT code, r²SCAN DFPT Γ-point phonons, permittivity and Born charges with their ground state (18 atoms, 64 k-points, further k-points of its own for the field's response): 91 s on 4 vCPUs (Intel Xeon 6975P-C).", "pydefect, finite-size charge corrections, 14 runs: 3 to 4 s each on 4 vCPUs, summing to 48 s.", "Its runs, timed or not, include those on the perfect crystal, and the semilocal search for the defect's structures."]}}